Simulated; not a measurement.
{"formula": "Eu3Rh4Al12", "space_group": "P6_3/mmc", "property": "magnetic moments under pressure", "method": {"name": "r²SCAN, from cells of slightly less and more volume with the shape and atoms relaxed, at 0 K", "program": "dft", "known_error": "In our tests of r²SCAN on three strongly magnetic metals, the net moment's fall with pressure was within 12% of the measured one in two of them, but three times too small in YFe₂, and in 29 crystals whose d ln m/d ln V was 1 or more, another meta-GGA found no magnetic order in half, and typically differed by a factor of two in the rest."}, "notes": ["The remaining notes are on the crystal's structure and ground state.", "r²SCAN puts Eu's filled 4f levels too high, which narrows the gap of a compound of divalent Eu or closes it, and its volume can be 5% too small.", "r²SCAN can choose the wrong magnetic order in a metal."], "caution": "The crystal's structure or ground state is in some doubt; see the notes after the results.", "structure": {"cell": {"a": 8.845, "c": 9.612}, "sites": [["Eu", "6h", 0.1935, 0.387, 0.25], ["Rh", "2a", 0, 0, 0], ["Rh", "6g", 0.5, 0, 0], ["Al", "2b", 0, 0, 0.25], ["Al", "4f", "1/3", "2/3", 0.0047], ["Al", "6h", 0.5628, 0.1256, 0.25], ["Al", "12k", 0.1626, 0.3252, 0.5774]], "relaxed_in": "r²SCAN", "starting_structure": "a measured one from the Crystallography Open Database"}, "values": {"log_moment_slope_with_log_volume": 0.01, "hydrostatic_bulk_modulus_GPa": 113}, "ground_state": {"method": "r²SCAN", "program": "dft", "energy_above_hull_meV_per_atom": 0, "magnetic_order": "ferromagnetic", "kind_of_order_is_decided_in_this_method": false}, "notes_on_the_results": {"notes": ["With 2% less and more volume (steps of 0.02 in ln V), and the shape and atoms relaxed, in the same magnetic order, the pressure changes by +2.36 and −2.16 GPa, which is a bulk modulus of 113 GPa. Each 1% of volume changes a by 0.32% and c by 0.36%.", "The integral of the spin density's size, which is 1.18 μB per atom, changes by −0.03% when squeezed and by +0.03% when stretched, so d ln m/d ln V is 0.01. The net moment changes by −0.005 and +0.005 μB per formula unit.", "The remaining notes are on the crystal's structure and ground state.", "The magnetic order is undecided, since the lowest states are too close to rank with confidence."]}, "run_times": {"this_property": ["r²SCAN relaxation in a fixed cell, 5 runs (38 atoms, 180 k-points, spin-polarised): from 94 s (3 steps) to 2.3 min (2 steps) on 16 vCPUs (Intel Xeon), summing to 9.4 min."]}}